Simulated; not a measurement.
{"formula": "Sc4GeSbTe2", "space_group": "P2/m", "property": "Bader charges", "method": {"name": "r²SCAN, with Bader's analysis of the density", "program": "our DFT code", "known_error": "In our tests on over 100 crystals, our DFT code's and VASP's mean charges of an element differed by 0.01 e in the median, and by about 0.3 e at most, in perchlorates, where our DFT code's match a calculation with all the electrons."}, "notes": ["Sites are numbered by element in the order of the structure's list, and are given only where an element's atoms differ by 0.05 e or more.", "A Bader charge is not an oxidation state: in a salt it's usually smaller, and in an alloy it also counts how the atoms share the space.", "Our own script averages the atoms' charges, and gives any maximum of the density on a bond between two like atoms of a non-metal or metalloid to those atoms.", "Electrons between the atoms, as in an electride, count as an atom's unless the density has a maximum there.", "The values leave out spin–orbit coupling."], "values": {"mean_charges_e": {"Sc": 1.59, "Ge": -1.98, "Sb": -1.67, "Te": -1.35}, "charges_of_unlike_sites_e": {"Te1": -1.38, "Te2": -1.32}, "mean_basin_volumes_Å3": {"Sc": 12.2, "Ge": 33.2, "Sb": 37.4, "Te": 38.3}}, "structure": {"cell": {"a": 7.105, "b": 4.087, "c": 7.146, "beta": 109.22}, "sites": [["Sc", "2m", 0.2415, 0, 0.7719], ["Sc", "2n", 0.2274, 0.5, 0.2216], ["Ge", "1a", 0, 0, 0], ["Sb", "1e", 0.5, 0.5, 0], ["Te", "1f", 0, 0.5, 0.5], ["Te", "1g", 0.5, 0, 0.5]], "relaxed_in": "r²SCAN", "starting_structure": "a calculated one from the Alexandria database"}, "ground_state": {"method": "r²SCAN", "program": "our DFT code", "energy_above_hull_meV_per_atom": 15, "magnetic_order": "none"}, "run_times": {"this_property": ["Our DFT code, r²SCAN single point with Bader charges (8 atoms, 420 k-points): 14 s on 16 vCPUs (AMD EPYC)."]}}